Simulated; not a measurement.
{"formula": "Mg3B7O13F", "space_group": "R3c", "property": "piezoelectric response", "method": {"name": "r²SCAN, from the Berry phases and stresses of strained cells, the Born charges and the vibrations at Γ, at 0 K", "program": "dft", "known_error": "In our tests of r²SCAN on three crystals like wurtzite, d₃₃ was 2 to 20% from the measured one, and a soft crystal's coefficients, or those whose electrons' and atoms' parts largely cancel, can be much further off."}, "notes": ["The coefficients are the independent ones of one domain, in Voigt's notation, with x along a and y in the plane of a and b. e is for a held strain, and d for a free crystal. Both change sign in the inverted crystal.", "The remaining notes are on the crystal's structure and ground state.", "The gap in r²SCAN is typically 20 to 30% too narrow, by our tests."], "caution": "Some of these results are doubtful; see the notes after them.", "values": {"largest_longitudinal_e_C_per_m2": 0.52, "largest_longitudinal_d_pC_per_N": 2.4, "largest_shear_d_pC_per_N": 2.8, "size_of_hydrostatic_d_pC_per_N": 1.9, "largest_longitudinal_g_mV_m_per_N": 48.4, "largest_thickness_coupling_k2_percent": 2.4, "largest_shear_thickness_coupling_k2_percent": 1.4, "largest_clamped_film_e31f_C_per_m2": 0.31, "largest_harvesting_figure_GPa": 1.8, "e_C_per_m2": {"e15": -0.09, "e22": 0.2, "e31": 0.06, "e33": 0.52}, "d_pC_per_N": {"d15": -1.1, "d22": 0.9, "d31": -0.3, "d33": 2.4}, "elastic_constants_GPa": {"C11": 306, "C12": 85.1, "C13": 66.7, "C33": 231, "C44": 96.7, "C14": -8.2}}, "structure": {"cell": {"a": 8.46, "c": 21.13}, "sites": [["Mg", "18b", 0.059, 0.529, 0], ["B", "6a", 0, 0, 0.1122], ["B", "18b", 0.0055, 0.4996, 0.2591], ["B", "18b", 0.1009, 0.2053, 0.4807], ["O", "6a", 0, 0, 0.4975], ["O", "18b", 0.0226, 0.4389, 0.6971], ["O", "18b", 0.0272, 0.2268, 0.9219], ["O", "18b", 0.0679, 0.3719, 0.1391], ["O", "18b", 0.1642, 0.0055, 0.6146], ["F", "6a", 0, 0, 0.3064]], "relaxed_in": "r²SCAN", "starting_structure": "a guess, made by putting other elements into another crystal's structure, and relaxing or resizing it with learned potentials"}, "ground_state": {"method": "r²SCAN", "program": "dft", "energy_above_hull_meV_per_atom": 0, "magnetic_order": "none"}, "notes_on_the_results": {"notes": ["The longitudinal e is largest in size along c, at +0.52 C/m². Of that, +0.11 comes from the electrons with the atoms held, and +0.41 from the atoms' shifts, to which the vibration at 300 cm⁻¹ (76% Mg and 14% F, by kinetic energy) gives +0.37.", "A plate's most nearly longitudinal thickness vibration has a coupling k² of up to 2.4%, with the plate's normal along c. Along it, the static permittivity with the cell held is 5.5, and the stiffness against stretching is 231 GPa. A shear thickness vibration's k² is up to 1.4%, with the normal along (x, y, z) = (0.00, −0.56, 0.83). Its motion is along (x, y, z) = (0.00, 0.79, 0.62), with an e of 0.26 C/m² in size and a stiffness at zero field of 96.5 GPa. The static permittivity along that normal is 5.7.", "In a film that its substrate holds in the plane, the transverse coefficient e₃₁,f, which is the charge on its faces for a stretch in the plane, is up to 0.31 C/m² in size, with the film's normal along (x, y, z) = (0.81, 0.00, 0.58). With that normal, e₃₁,f is +0.31 C/m² for a stretch along (x, y, z) = (−0.56, 0.28, 0.78), against +0.01 for one across that. Of the +0.31, +0.12 comes from the electrons with the atoms held, and +0.19 from the atoms' shifts, to which the vibration at 300 cm⁻¹ (76% Mg and 14% F, by kinetic energy) gives +0.12. The harvesting figure e₃₁,f²/ε is up to 1.8 GPa, with the normal along (x, y, z) = (0.81, 0.00, 0.59), where the film's relative permittivity is 6.0.", "In size, the largest longitudinal d is 2.4 pC/N, along c. The largest voltage coefficient g of a plate with electrodes on its faces, which is d over the free crystal's permittivity, both along its normal, is 48.4 mV m/N, along c. The largest shear coefficient of any cut is 2.8 pC/N in size, with the field along (x, y, z) = (0.00, −0.59, 0.81), and the shear in a plane that contains the field. The hydrostatic coefficient, which is the polarisation that an equal pressure on all sides gives, is 1.9 pC/N in size. For a field along the polar axis, in whichever sense gives the larger result, the least of the three principal strain coefficients is −0.3 pC/N. That is no further from zero than its error of 0.8 pC/N, so its sign isn't settled."]}, "run_times": {"this_property": ["r²SCAN DFPT Γ-point phonons, permittivity and Born charges with their ground state (48 atoms, 3×3×3 k-mesh, further k-points of its own for the field's response): 3.7 min on 16 vCPUs (Intel Xeon).", "r²SCAN single point with Berry-phase polarisation (48 atoms, 3×3×3 k-mesh): 37 s on 4 vCPUs (Intel Xeon).", "r²SCAN single point with Berry-phase polarisation, 4 runs (48 atoms, 3×3×3 k-mesh): 6 to 18 s each on 16 vCPUs, summing to 57 s.", "Together these used 77 vCPU-minutes."]}}